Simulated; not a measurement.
{"formula": "MgO", "space_group": "Fm-3m", "property": "the band gap as a Kohn–Sham gap plus an explicit derivative discontinuity", "method": {"name": "the GLLB-SC potential, starting from the crystal as relaxed in r²SCAN", "program": "GPAW 26.7.0", "run_in": "GLLB-SC", "in_general": "Kuisma and colleagues' potential (2010) models exact exchange, and jumps when an electron is added. It runs self-consistently on the ground state's structure, in any antiferromagnetic order, without spin–orbit coupling. Against measured gaps (Tran and Blaha's list, 2017), at measured cells, ours err by 0.35 eV without bias for 29 common s–p semiconductors. They average 0.8 eV too high for 19 wide-gap insulators, and 0.9 too low for four copper(I) compounds. GPAW gives the levels and the discontinuity, and our own scripts find the band edges. Any check in JDFTx uses pseudopotentials from an atomic solver of our own, since it can't read GPAW's files."}, "structure": {"cell": {"a": 4.204}, "sites": [["Mg", "4a", 0, 0, 0], ["O", "4b", 0.5, 0.5, 0.5]], "relaxed_in": "r²SCAN", "starting_structure": "a measured one from the Crystallography Open Database"}, "values": {"band_gap_in_GLLB-SC_in_eV": 8.32, "excess_of_the_least_direct_gap_over_the_band_gap_in_GLLB-SC_in_eV": 0}, "notes_on_the_results": {"notes": ["Band gap in GLLB-SC, by GPAW, on the structure that r²SCAN gave: 8.32 eV, direct, at Γ.", "The Kohn–Sham levels lie 5.98 eV apart, and the derivative discontinuity raises the empty ones by 2.34 eV.", "Band gap in r²SCAN itself, by our DFT code in the ground state: 5.68 eV, direct, at Γ."]}, "run_times": {"this_calculation": ["GPAW, GLLB-SC ground state and band-edge search (2 atoms, 8×8×8 k-mesh): 12 s on 16 vCPUs (AMD EPYC)."]}}